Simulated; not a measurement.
{"formula": "La6RuAg2", "space_group": "P2_1/c", "property": "electric field gradients and quadrupole couplings", "method": {"name": "r²SCAN", "program": "dft", "known_error": "In our tests on 74 crystals, none a known magnet or with a U, 83 quadrupole couplings lay typically 10% from the measured ones, but small ones can be far off, and in four salts with nearly degenerate d orbitals Fe's Mössbauer splittings were mostly 1.6 to 3 times too large."}, "notes": ["The gradients are for atoms at rest. Vzz is the tensor's principal value of largest size. A coupling is the size of eQVzz/h, for the isotope's tabulated quadrupole moment Q (Stone, IAEA, INDC(NDS)-0833, 2021). A site's number counts its element's sites in the structure's order.", "The gradients are those of the magnetic state, whose order, uneven filling of the orbitals or slight distortion can give a site a gradient or an asymmetry that the structure's symmetry forbids. Where it makes a site's atoms differ, the largest is given. An NQR line leaves out the hyperfine field of that order, which would split it."], "caution": "Some of these results are doubtful; see the notes after them.", "values": {"sites": {"La1": {"Vzz_1e21_V_per_m2": 10.7, "asymmetry": 0.64, "Vzz_axis": "at 78° to its shortest bond (to Ru)", "isotope": "139La", "quadrupole_coupling_size_MHz": 53.3, "highest_NQR_line_MHz": 10.9}, "La2": {"Vzz_1e21_V_per_m2": 7.21, "asymmetry": 0.67, "Vzz_axis": "at 74° to its shortest bond (to Ru)", "isotope": "139La", "quadrupole_coupling_size_MHz": 35.9, "highest_NQR_line_MHz": 7.33}, "La3": {"Vzz_1e21_V_per_m2": -9.79, "asymmetry": 0.91, "Vzz_axis": "at 82° to its shortest bond (to Ru)", "isotope": "139La", "quadrupole_coupling_size_MHz": 48.8, "highest_NQR_line_MHz": 9.51}, "Ru": {"Vzz_1e21_V_per_m2": 13.3, "asymmetry": 0.94, "isotope": "101Ru", "quadrupole_coupling_size_MHz": 148, "highest_NQR_line_MHz": 39.4}, "Ag": {"Vzz_1e21_V_per_m2": -4.02, "asymmetry": 0.36}}}, "structure": {"cell": {"a": 6.578, "b": 9.56, "c": 10.788, "beta": 124.56}, "sites": [["La", "4e", 0.0525, 0.2001, 0.4667], ["La", "4e", 0.3664, 0.6647, 0.4633], ["La", "4e", 0.387, 0.0249, 0.28], ["Ru", "2a", 0, 0, 0], ["Ag", "4e", 0.0923, 0.0909, 0.7462]], "relaxed_in": "r²SCAN", "starting_structure": "a calculated one from the Alexandria database"}, "ground_state": {"method": "r²SCAN", "program": "dft", "energy_above_hull_meV_per_atom": 42, "magnetic_order": "ferromagnetic", "kind_of_order_is_decided_in_this_method": false}, "notes_on_the_results": {"notes": ["At Ru and Ag, a coarser mesh of k-points may change the gradient by up to a quarter, or by 0.04 × 10²¹ V/m² where it is small.", "Where the asymmetry is near 1, Vzz's sign and axis say little.", "The remaining notes are on the crystal's structure and ground state.", "The magnetic order is undecided, since the lowest states are too close to rank with confidence. DFT often gives a metal weak moments that the real one lacks, so this one's may not be real."]}, "run_times": {"this_property": ["r²SCAN single point with electric field gradients, 2 runs (18 atoms, spin-polarised): 1.7 min (180 k-points) and 5.8 min (350 k-points) on 16 vCPUs."]}}